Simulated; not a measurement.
{"formula": "MgSiAs2", "space_group": "I-42d", "property": "effective masses", "method": {"name": "r²SCAN without spin–orbit coupling or phonons, as the bare bands' conductivity masses, averaged over each edge's carriers at 300 K", "program": "The DFT code and BoltzTraP2 26.3.1", "known_error": "In our tests against HSE06 with spin–orbit coupling, r²SCAN's mean masses were 8% off for the electrons of 12 semiconductors and 13% off for the holes of nine, which were mostly too light."}, "notes": ["A carrier's mass is the harmonic mean over directions.", "The distance to the next band is the least at one k-point, among the states within 0.1 eV of the edge.", "The remaining notes are on the crystal's structure and ground state.", "The gap in r²SCAN is typically 20 to 30% too narrow, by our tests."], "structure": {"cell": {"a": 5.917, "c": 10.686}, "sites": [["Mg", "4a", 0, 0, 0], ["Si", "4b", 0, 0, 0.5], ["As", "8d", 0.2865, 0.25, 0.125]], "relaxed_in": "r²SCAN", "starting_structure": "a calculated one from the Materials Project"}, "values": {"electron_mass_mₑ": 0.36, "electron_masses_by_direction_mₑ": {"in the ab plane": 0.34, "along c": 0.41}, "electron_density_of_states_mass_mₑ": 0.36, "effective_density_of_conduction_states_at_300_K_per_cm3": 5.3e+18, "conduction_bottom_at": "Γ", "distance_to_the_next_conduction_band_eV": 0.67, "hole_mass_mₑ": 0.41, "hole_masses_by_direction_mₑ": {"in the ab plane": 0.56, "along c": 0.27}, "hole_density_of_states_mass_mₑ": 0.41, "effective_density_of_valence_states_at_300_K_per_cm3": 6.5e+18, "valence_top_at": "Γ", "distance_to_the_next_valence_band_eV": 0.21}, "ground_state": {"method": "r²SCAN", "program": "dft", "energy_above_hull_meV_per_atom": 0, "magnetic_order": "none"}, "run_times": {"this_property": ["r²SCAN single point with band energies, 2 runs (8 atoms, 75 k-points): 8 s (bands at 38 k-points) and 19 s (bands at 145 k-points) on 4 vCPUs (AMD EPYC).", "r²SCAN single point with band energies, 4 runs (8 atoms, 75 k-points): from 7 s (bands at 173 k-points) to 28 s (bands at 320 k-points) on 16 vCPUs (AMD EPYC), summing to 72 s.", "BoltzTraP2, band interpolation and Boltzmann transport (8 atoms, 4 bands, 583 irreducible k-points): 25 s on 4 vCPUs (AMD EPYC).", "Together these used 23 vCPU-minutes."]}}